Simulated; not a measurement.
{"material": "amorphous Sb₅₅Ga₁₁Se₁₈Te₁₆", "nominal_atomic_percent": {"Ga": 11.0, "Sb": 55.0, "Se": 18.0, "Te": 16.0}, "how_its_cells_were_made": "A learned potential (a NEP) cooled 6 melts of about 100 atoms (starting temperature 1200 K) at 0.7 to 2.1 K/ps, under 0.3 GPa, and another, PET-MAD, annealed them. VASP, in r²SCAN+rVV10 without spin, then relaxed each glass's atoms and volume at 0 K. The melts were cooled under a load, which was chosen to bring six trial glasses near their measured densities. So fast a quench leaves more disorder than a real glass has, and the composition may really crystallise or unmix.", "cell": "Number 6 of 6. One cell's values scatter about the glass's.", "atoms_in_the_cell": {"Ga": 11, "Sb": 55, "Se": 18, "Te": 16}, "structure": {"method": "A learned potential's quench, last relaxed in r²SCAN+rVV10 by our DFT code.", "cubic_cell_side_angstrom": 14.688, "positions_angstrom": {"Ga": [[9.63, 12.34, 11.29], [12.32, 11.05, 12.24], [13.36, 1.34, 6.72], [3.14, 6.24, 2.05], [1.59, 11.0, 11.27], [1.13, 2.15, 4.0], [10.25, 11.84, 0.43], [8.74, 7.71, 0.94], [8.27, 9.42, 13.03], [1.18, 11.53, 7.52], [14.57, 13.18, 4.31]], "Sb": [[0.47, 3.75, 11.24], [4.05, 6.1, 8.34], [9.82, 2.11, 7.02], [3.15, 14.13, 1.47], [7.95, 12.62, 6.05], [9.31, 4.58, 4.04], [7.12, 3.3, 12.75], [1.59, 1.88, 1.37], [4.76, 14.57, 8.23], [5.76, 9.12, 4.04], [4.77, 14.68, 3.78], [7.45, 9.03, 8.58], [13.79, 5.71, 3.55], [0.25, 14.24, 12.28], [9.79, 9.06, 4.66], [8.18, 2.15, 10.28], [1.99, 8.08, 8.7], [11.56, 0.52, 0.34], [5.89, 1.39, 14.56], [9.08, 6.82, 9.63], [13.32, 1.63, 10.49], [11.51, 3.9, 9.58], [6.56, 14.48, 10.48], [14.35, 14.66, 0.33], [5.48, 11.94, 7.37], [14.59, 8.3, 13.82], [0.07, 5.42, 7.77], [13.87, 8.09, 5.23], [6.44, 3.49, 8.4], [12.03, 3.04, 1.72], [4.93, 12.38, 12.36], [2.46, 3.22, 13.38], [6.93, 2.94, 4.16], [13.22, 4.1, 13.92], [8.36, 5.35, 7.27], [9.32, 3.89, 1.22], [9.54, 10.47, 7.14], [5.57, 6.47, 10.73], [0.78, 12.45, 1.92], [13.19, 6.14, 10.13], [4.11, 12.11, 4.83], [11.31, 7.0, 6.05], [7.94, 1.38, 1.93], [6.5, 13.26, 14.62], [12.37, 12.11, 5.33], [4.05, 8.37, 12.46], [6.2, 7.23, 6.67], [11.52, 8.05, 8.7], [7.04, 1.28, 6.61], [3.2, 1.58, 5.54], [4.4, 9.91, 1.55], [4.32, 4.1, 4.65], [12.35, 9.89, 3.53], [12.1, 6.74, 13.42], [1.89, 3.33, 8.69]], "Se": [[4.52, 7.53, 0.54], [0.48, 1.1, 8.3], [1.8, 13.2, 5.85], [2.52, 9.67, 6.75], [4.05, 4.0, 2.06], [6.47, 10.36, 11.7], [8.33, 12.94, 9.4], [8.09, 7.07, 13.41], [11.87, 13.15, 11.25], [13.8, 0.87, 4.36], [14.16, 9.71, 11.31], [1.08, 4.45, 4.75], [8.95, 13.34, 13.48], [10.32, 2.08, 4.48], [8.42, 10.19, 0.64], [10.11, 9.96, 11.48], [3.43, 9.65, 10.17], [12.4, 10.93, 14.59]], "Te": [[0.64, 6.05, 1.17], [10.69, 13.48, 2.43], [2.61, 11.18, 13.67], [7.28, 11.67, 3.52], [11.22, 7.03, 1.46], [11.21, 2.83, 12.39], [2.89, 0.62, 12.35], [11.38, 14.62, 7.75], [7.17, 6.84, 2.9], [12.65, 3.89, 6.65], [1.86, 9.66, 2.79], [1.72, 6.73, 12.28], [1.99, 12.95, 9.6], [13.34, 11.13, 7.77], [3.08, 7.44, 4.35], [4.67, 3.86, 11.42]]}}, "density": {"method": "The volume that VASP's r²SCAN+rVV10 gave after the learned potential's quench.", "known_error": "It was about 4% under the measured density in 32 chalcogenide glasses and films.", "g_per_cm3": 5.73}, "thermal_conductivity": {"method": "Calculated by the harmonic theory of Allen and Feldman, in r²SCAN+rVV10 without spin, by our plane-wave PAW DFT code. That relaxed the cell's atoms again at its volume, to 0.003 eV/Å, and found its force constants by perturbation theory, at 420 eV and Γ. They were interpolated to 4×4×4 wavevectors. The long-ranged forces of the Born charges are left out in this cell, where the filled and empty levels at that k-point, which may be a defect's, lie within 0.5 eV, and the levels there are smeared by 0.05 eV. A mode's diffusivity sums its couplings to the others by the heat flux, and we gave that sum's delta function a Gaussian's standard deviation of 0.33 meV, which is four spacings of the lower half of the modes. The modes have Bose–Einstein statistics, and the structure is frozen at every temperature. Anharmonicity, the long free paths of sound waves, any electrons' heat and a film's interfaces are left out.", "known_error": "It usually reads low, and it failed its check on changes. For about 35 chalcogenide glasses and films at room temperature, it gave a median of about 0.75 of the measured value, and 0.6 to 1.15 for eight in ten. Most bulk selenides read about 0.7, as did Ge₂Sb₂Te₅, the best-measured film, while one laboratory's films and two Te-rich glasses mostly read high. It followed the changes among bulk Ge–Ga–Se glasses, but among like tellurides it did worse than assuming none. Other temperatures are unchecked, and many such glasses soften or crystallise below 600 K.", "at_300_k_w_per_m_k": 0.144, "along_x_y_and_z_at_300_k_w_per_m_k": [0.142, 0.146, 0.145], "by_temperature_w_per_m_k": {"100 K": 0.135, "150 K": 0.14, "200 K": 0.143, "250 K": 0.144, "300 K": 0.144, "400 K": 0.145, "500 K": 0.145, "600 K": 0.145}}, "notes_on_the_results": {"remarks": ["1 of the 6 melts showed Bragg peaks at first, and ended amorphous only when cooled again, faster."]}, "run_times": ["r²SCAN+rVV10 relaxation, perturbation theory and Allen–Feldman sums in our DFT code (100 atoms): 4,213 s on 16 vCPUs (AMD EPYC)."]}